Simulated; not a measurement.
{"formula": "BiSb7Te12", "space_group": "C2/m", "property": "one free layer's structure and bands, and the energy to peel it off the crystal", "method": {"name": "r²SCAN+rVV10, with HSE06 for the gap that is marked so", "program": "dft", "known_error": "In our tests its exfoliation energies lay within the wide scatter of measurements for three crystals and 35% under the one measurement for a fourth, the gaps of 11 monolayers were on average a fifth narrower than tunnelling spectra give on a substrate (which itself narrows them), and the ionisation energies of three dichalcogenides were within 0.15 eV of the usual values on a substrate, so that with the narrow gaps their affinities came out 0.4 to 0.6 eV too large, while wide-gap BN's ionisation energy was 1.5 eV too small. Those tests were all without HSE06."}, "notes": ["The layer's other figures leave out spin–orbit coupling.", "The shortest contact between the crystal's layers is Te–Te.", "The layer was relaxed with about 14 Å of vacuum between its images, keeping its symmetry, and wasn't tested for distortions or unstable vibrations. Its cell is converged to about 0.3% by its stress, with any steps made between relaxations in fixed cells.", "The space group and the ground state are the bulk crystal's, as are the sizes of the errors in the later notes, though their warnings about the method hold for the layer too.", "The remaining notes are on the crystal's structure and ground state.", "The ground state's band edges weren't searched for again with spin–orbit coupling, so its gap with that may be too wide. The ground state's two gaps alone don't show whether spin–orbit coupling has inverted the bands.", "Without spin–orbit coupling, the gap in r²SCAN+rVV10 of a compound of Pb, Bi or Po can be far wider than the real one, as it is in PbTe and Bi₂Te₃.", "With spin–orbit coupling a gap in r²SCAN+rVV10 is usually too narrow, unless the bands are inverted, so it needn't be nearer the real one than the gap without."], "values": {"exfoliation_energy_meV_per_Å2": 19.9, "exfoliation_energy_meV_per_atom": 64, "layer_band_gap_eV": 0.94, "layer_band_gap_hse06_eV": 1.12, "layer_band_gap_with_spin_orbit_eV": 0.48, "layer_ionisation_energy_eV": 5.15, "layer_electron_affinity_eV": 4.21, "layer_magnetic_order": "none", "layer_thickness_between_outermost_nuclei_Å": 7.46, "layer_strain_when_freed_percent": -0.5, "layer_spacing_in_the_crystal_Å": 10.35, "shortest_contact_between_layers_Å": 3.82}, "structure": {"free_layer": {"layer_group_in_its_standard_setting": "c2/m11", "cell": {"a": 11.317, "b": 11.317, "gamma": 98.16}, "columns": ["element", "x", "y", "height_Å"], "atoms": [["Bi", 0.6681, 0.6681, -2.014], ["Bi", 0.3319, 0.3319, 2.014], ["Sb", 0.4153, 0.9147, -2.025], ["Sb", 0.9147, 0.4153, -2.025], ["Sb", 0.0426, 0.7929, -1.998], ["Sb", 0.7929, 0.0426, -1.998], ["Sb", 0.2899, 0.5418, -1.993], ["Sb", 0.5418, 0.2899, -1.993], ["Sb", 0.1679, 0.1679, -1.964], ["Sb", 0.8321, 0.8321, 1.964], ["Sb", 0.4582, 0.7101, 1.993], ["Sb", 0.7101, 0.4582, 1.993], ["Sb", 0.2071, 0.9574, 1.998], ["Sb", 0.9574, 0.2071, 1.998], ["Sb", 0.0853, 0.5847, 2.025], ["Sb", 0.5847, 0.0853, 2.025], ["Te", 0.4505, 0.7088, -3.728], ["Te", 0.7088, 0.4505, -3.728], ["Te", 0.8399, 0.8399, -3.727], ["Te", 0.0821, 0.5829, -3.687], ["Te", 0.5829, 0.0821, -3.687], ["Te", 0.2087, 0.9597, -3.681], ["Te", 0.9597, 0.2087, -3.681], ["Te", 0.3333, 0.3333, -3.675], ["Te", 0.0, 0.0, 0.0], ["Te", 0.1235, 0.375, 0.0], ["Te", 0.25, 0.75, 0.0], ["Te", 0.375, 0.1235, 0.0], ["Te", 0.5, 0.5, 0.0], ["Te", 0.625, 0.8765, 0.0], ["Te", 0.75, 0.25, 0.0], ["Te", 0.8765, 0.625, 0.0], ["Te", 0.6667, 0.6667, 3.675], ["Te", 0.0403, 0.7913, 3.681], ["Te", 0.7913, 0.0403, 3.681], ["Te", 0.4171, 0.9179, 3.687], ["Te", 0.9179, 0.4171, 3.687], ["Te", 0.1601, 0.1601, 3.727], ["Te", 0.2912, 0.5495, 3.728], ["Te", 0.5495, 0.2912, 3.728]], "relaxed_in": "r²SCAN+rVV10"}, "bulk_crystal": {"cell": {"a": 14.898, "b": 17.192, "c": 11.474, "beta": 115.62}, "sites": [["Bi", "4i", 0.1035, 0, 0.8066], ["Sb", "4i", 0.3949, 0, 0.1879], ["Sb", "8j", 0.1004, 0.2498, 0.8055], ["Sb", "8j", 0.146, 0.375, 0.1919], ["Sb", "8j", 0.1477, 0.1257, 0.1908], ["Te", "2a", 0, 0, 0], ["Te", "2b", 0, 0.5, 0], ["Te", "4g", 0, 0.2499, 0], ["Te", "4i", 0.2198, 0, 0.6411], ["Te", "4i", 0.2852, 0, 0.3531], ["Te", "8j", 0.0341, 0.3754, 0.3547], ["Te", "8j", 0.0393, 0.1284, 0.3591], ["Te", "8j", 0.215, 0.2503, 0.6455], ["Te", "8j", 0.2491, 0.3741, -0.0004]], "relaxed_in": "r²SCAN+rVV10", "starting_structure": "an ordered model of a disordered alloy, made by putting other elements into a structure from the Materials Project or the Crystallography Open Database and relaxing it with the learned potential PET-OMat"}}, "ground_state": {"method": "r²SCAN+rVV10", "program": "dft", "energy_above_hull_meV_per_atom": 0, "magnetic_order": "none"}, "notes_on_the_results": {"notes": ["Whether the layer's gap is direct is left open, since its cell is nearly 8 copies of a smaller one.", "In HSE06, by the DFT code, at the same positions and without spin–orbit coupling, the layer's gap is 1.12 eV. The crystal's gap in HSE06 is 0.48 eV.", "In the DFT code's r²SCAN+rVV10, the layer's gap is 0.48 eV with spin–orbit coupling and 0.94 eV without. The gaps alone don't show whether it has inverted the bands. The edges weren't searched for, so the gap with it may be narrower."]}, "run_times": {"this_property": ["r²SCAN+rVV10 single point, 12 runs (40 atoms): from 20 s (9 k-points, cell with vacuum) to 53 s (36 k-points) on 16 vCPUs, summing to 6.3 min.", "r²SCAN+rVV10 relaxation in a fixed cell, 4 runs (40 atoms, 9 k-points, cell with vacuum): from 36 s (4 steps) to 45 s (6 steps) on 16 vCPUs (AMD EPYC), summing to 2.8 min.", "r²SCAN+rVV10 single point with band energies, 6 runs (40 atoms, 9 k-points, cell with vacuum): from 84 s (bands at 37 k-points) to 3.0 min (bands at 78 k-points) on 16 vCPUs (AMD EPYC), summing to 13 min.", "HSE06 single point with band energies, 2 runs (40 atoms): 2.1 min (4 k-points, bands at 5 k-points) and 2.6 min (3 k-points, bands at 3 k-points, cell with vacuum) on 32 vCPUs (AMD EPYC).", "r²SCAN+rVV10+SOC single point with band energies (40 atoms, 9 k-points, bands at 12 k-points, cell with vacuum): 6.2 min on 16 vCPUs (AMD EPYC).", "Together these used 10 vCPU-hours."]}}